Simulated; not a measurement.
{"material": "Be on ZnTe(110)", "family": "semiconductors under one contact", "design": {"semiconductor": "ZnTe", "face": "(110)", "contact": "Be"}, "name": "Be on ZnTe(110)", "semiconductor": "ZnTe", "semiconductor_face": "(110)", "contact": "Be", "contact_structure": "hcp", "contact_space_group": "P6_3/mmc", "spin": "none, so any magnetic order is left out", "terminating_element": null, "segregated_element": null, "method": "Periodic cells of alternating semiconductor and contact, each with two interfaces and its own orientation of the contact, which takes the strain. The learned potential PET-MAD chose each cell's endings and arrangement. Our DFT code then relaxed all but the semiconductor's middle in r²SCAN (PAW, 480 eV). A barrier joins r²SCAN's Fermi level to the bulk's HSE06 band edges through the electrostatic potential in that middle, with spin–orbit coupling in the valence edge. It and the interface energy are means of the cell's two interfaces. The interface energy is against the bulk semiconductor and the strained contact, whose strain energy is the learned potential's, at the chemical potentials given, which are in the middle of any range that is left free, and against the pure element for any added atoms. That with no reservoir has each cell at the potentials that favour it least, of those that the two crystals allow. A relaxation has settled once its forces are under 0.12 eV/Å and the next step promises under 0.03 eV, or once they are under 0.35 eV/Å and two steps have gained under 0.03 eV.", "check_against_measurements": {"summary": "The calculated electron barriers were compared with 84 published values, for cleanly laid metals and a few silicides on 16 semiconductors, and their difference between two semiconductors under one contact was 0.42 eV off (root mean square), or 0.38 eV without two partly finished cases. Diamond, SiC, GaN and ZnO were then set aside, as their barriers had been 0.6 to 1.2 eV off in separate checks of changing the contact, and on the other eleven it was 0.30 eV off, against 0.58 eV for predicting none, with barriers that were 0.16 eV too low on average, and nearly 0.4 eV on ZnS, ZnTe and CdTe. The difference between two contacts on one III–V crystal was worse than predicting none, and so was that between two nitrides or other such compounds on Si or Ge. On Ge, counting a later comparison, six of the seven contacts that were calculated under 0.35 eV measure 0.49 to 0.60. The ordered alloys, InAs, GaSb, AlSb, AlP, BP, BAs, BeTe, CdSe, the polar faces of CdS, compound contacts on any of these but Si and Ge, hole barriers, interface energies and the effect of changing the face are unchecked.", "properties": {"electron barrier": {"bar": "missed, with an error in a change of 0.42 eV, against a bar of 0.40 and 1.50 for predicting no change, once two partly finished cases are counted", "least_change_taken_as_resolved": "0.45 eV"}}, "failed": {"a barrier's change between two contacts on one III–V crystal": "an error in a change of 0.22 eV, against a bar of 0.40 and 0.17 for predicting no change", "a barrier's change between two nitrides or other such compounds on Si or Ge": "an error in a change of 0.36 eV, against a bar of 0.40 and 0.26 for predicting no change"}}, "notes": ["every interface is clean and at 0 K; the search lets the outer 3 to 4 Å of each crystal mix, which for a reactive metal can take up most or all of the contact, as that may be only 11 Å thick", "the search is short and can miss the lowest arrangement, and the barriers have no image lowering or band bending", "the k-mesh is shifted to leave out the zone's centre, so states at a band's very edge aren't sampled; a negative barrier means that the Fermi level lies in the band, and its size is rough", "VASP supplied the band edges' small steps from the k-mesh to the true extrema, and the spin–orbit shift"], "electron_barrier_eV": 0.74, "hole_barrier_eV": 1.22, "hse06_band_gap_eV": 1.96, "interface_energy_J_per_m2": 1.81, "interface_energy_with_no_reservoir_J_per_m2": 1.87, "values_are": "means over the cells", "cells_without_a_result": 0, "barrier_standard_error_eV": 0.1, "barrier_standard_error_is": "from the 0.14 eV by which such a contact's cells usually scatter", "chemical_potentials_against_the_elements_eV": {"Zn": -0.57, "Te": -0.57, "Be": 0.0}, "cells": [{"contact_face": "(0001)", "contact_strains_percent": [4.3, 0.7], "area_angstrom2": 79.3, "formula": "Be137Te39Zn37", "electron_barrier_eV": 0.75, "hole_barrier_eV": 1.21, "interface_energy_J_per_m2": 1.76, "rough_electron_barriers_at_the_semiconductors_upper_and_lower_faces_from_the_field_in_its_middle_eV": [0.95, 0.56], "k_mesh": [4, 2, 1], "largest_force_eV_per_angstrom": 0.079, "relaxation_settled": true, "thickest_mixed_layer_angstrom": 0.1, "contact_atoms": 137, "contact_atoms_over_3.6_angstrom_from_the_semiconductors": 104, "structure_from_the_learned_potential": {"lattice_angstrom": [[0.0, 6.115, 0.0], [-12.971, 0.0, 0.0], [-4.601, -1.105, 42.579]], "species": ["Be", "Be", "Be", "Be", "Be", "Be", "Be", "Be", "Be", "Be", "Be", "Be", "Be", "Be", "Be", "Be", "Be", "Be", "Be", "Be", "Be", "Be", "Be", "Be", "Be", "Be", "Be", "Be", "Be", "Be", "Be", "Be", "Be", "Be", "Zn", "Zn", "Be", "Te", "Te", "Te", "Te", "Te", "Te", "Zn", "Zn", "Zn", "Zn", "Te", "Zn", "Zn", "Te", "Te", "Te", "Te", "Te", "Zn", "Zn", "Zn", "Te", "Te", "Te", "Zn", "Zn", "Zn", "Te", "Te", "Te", "Zn", "Zn", "Zn", "Te", "Te", "Te", "Zn", "Zn", "Zn", "Te", "Te", "Te", "Zn", "Zn", "Zn", "Te", "Te", "Te", "Zn", "Zn", "Zn", "Zn", "Te", "Zn", "Zn", "Te", "Te", "Te", "Zn", "Zn", "Te", "Te", "Zn", "Zn", "Zn", "Te", "Zn", "Te", "Te", "Te", "Te", "Te", "Zn", "Zn", "Be", "Be", "Be", "Be", "Be", "Be", "Be", "Be", "Be", "Be", "Be", "Be", "Be", "Be", "Be", "Be", "Be", "Be", "Be", "Be", "Be", "Be", "Be", "Be", "Be", "Be", "Be", "Be", "Be", "Be", "Be", "Be", "Be", "Be", "Be", "Be", "Be", "Be", "Be", "Be", "Be", "Be", "Be", "Be", "Be", "Be", "Be", "Be", "Be", "Be", "Be", "Be", "Be", "Be", "Be", "Be", "Be", "Be", "Be", "Be", "Be", "Be", "Be", "Be", "Be", "Be", "Be", "Be", "Be", "Be", "Be", "Be", "Be", "Be", "Be", "Be", "Be", "Be", "Be", "Be", "Be", "Be", "Be", "Be", "Be", "Be", "Be", "Be", "Be", "Be", "Be", "Be", "Be", "Be", "Be", "Be", "Be", "Be", "Be", "Be", "Be", "Be"], "cartesian_positions_angstrom": [[-0.117, 6.032, -15.836], [-8.512, 5.323, -15.823], [-3.928, 4.61, -15.824], [-12.318, 3.924, -15.814], [-6.222, 4.988, -15.806], [-4.695, 0.657, -15.802], [-1.625, 4.244, -15.788], [-5.464, 2.84, -15.774], [-10.023, 3.554, -15.76], [-10.791, 5.697, -15.76], [-11.55, 1.756, -15.749], [-0.878, 2.086, -15.751], [-3.157, 2.453, -15.749], [-7.729, 3.215, -15.742], [-2.406, 0.279, -15.74], [-6.978, 1.034, -15.732], [-9.258, 1.378, -15.72], [-4.948, 5.412, -14.089], [-12.579, 2.65, -14.054], [-4.198, 3.338, -14.017], [-2.721, 5.042, -14.01], [-9.531, 0.023, -14.013], [-11.095, 4.386, -13.992], [-0.37, 4.722, -13.997], [-7.31, 5.763, -13.997], [-11.845, 0.416, -14.004], [-1.107, 0.749, -13.983], [-6.459, 3.717, -13.976], [-3.442, 1.116, -13.953], [-5.652, 1.554, -13.952], [-8.775, 4.079, -13.92], [-7.976, 1.924, -13.909], [-10.289, 2.276, -13.892], [-1.897, 2.941, -13.876], [-4.207, 5.935, -12.001], [0.009, 5.909, -11.97], [-8.63, 5.871, -11.916], [-2.139, 1.581, -11.695], [-6.694, 1.304, -11.687], [-10.647, 1.266, -11.664], [-8.656, 4.583, -9.826], [-4.35, 4.592, -9.743], [-12.953, 4.568, -9.728], [-10.782, 3.065, -9.669], [-6.521, 3.091, -9.676], [-2.172, 3.169, -9.544], [-8.647, 6.077, -7.59], [-6.501, 1.521, -7.57], [-4.348, 6.11, -7.55], [-12.952, 6.111, -7.549], [-10.796, 1.512, -7.557], [-2.166, 1.495, -7.547], [0.0, 4.586, -5.405], [-8.647, 4.586, -5.405], [-4.324, 4.586, -5.405], [-10.809, 3.057, -5.405], [-6.486, 3.057, -5.405], [-2.162, 3.057, -5.405], [-10.809, 1.529, -3.243], [-6.486, 1.529, -3.243], [-2.162, 1.529, -3.243], [-8.647, 0.0, -3.243], [-4.324, 0.0, -3.243], [0.0, 0.0, -3.243], [-8.647, 4.586, -1.081], [-4.324, 4.586, -1.081], [0.0, 4.586, -1.081], [-6.486, 3.057, -1.081], [-2.162, 3.057, -1.081], [-10.809, 3.057, -1.081], [-6.486, 1.529, 1.081], [-2.162, 1.529, 1.081], [-10.809, 1.529, 1.081], [-4.324, 0.0, 1.081], [0.0, 0.0, 1.081], [-8.647, 0.0, 1.081], [-4.324, 4.586, 3.243], [0.0, 4.586, 3.243], [-8.647, 4.586, 3.243], [-2.162, 3.057, 3.243], [-10.809, 3.057, 3.243], [-6.486, 3.057, 3.243], [-2.162, 1.529, 5.405], [-10.809, 1.529, 5.405], [-6.486, 1.529, 5.405], [0.0, 0.0, 5.405], [-8.647, 0.0, 5.405], [-4.324, 0.0, 5.405], [-10.802, 3.08, 7.532], [-0.006, 4.585, 7.568], [-6.46, 3.044, 7.56], [-2.172, 3.05, 7.563], [-8.626, 4.582, 7.572], [-4.32, 4.589, 7.583], [-10.794, 1.517, 9.678], [-8.616, 0.033, 9.698], [-0.012, 0.026, 9.703], [-2.186, 1.506, 9.73], [-6.438, 1.515, 9.733], [-4.3, 6.011, 9.817], [-6.352, 3.268, 11.68], [-10.762, 3.15, 11.72], [-0.029, 4.482, 11.786], [-2.305, 3.106, 11.808], [-8.608, 4.633, 11.878], [-4.29, 4.732, 12.112], [-10.907, 1.458, 13.782], [-6.49, 1.7, 13.969], [-2.09, 1.261, 13.976], [-12.85, 5.666, 14.062], [-8.55, 6.038, 14.103], [-6.225, 3.217, 16.019], [-1.63, 2.54, 16.026], [-12.284, 2.138, 16.041], [-3.255, 0.605, 16.041], [-5.456, 0.956, 16.053], [-10.043, 1.756, 16.071], [-7.833, 1.342, 16.079], [-0.897, 0.28, 16.08], [-4.721, 4.93, 16.073], [-0.103, 4.289, 16.088], [-7.041, 5.284, 16.104], [-8.556, 3.57, 16.104], [-3.926, 2.866, 16.096], [-2.457, 4.598, 16.11], [-11.619, 5.996, 16.134], [-10.804, 3.948, 16.149], [-9.304, 5.619, 16.215], [-4.225, 1.507, 17.835], [-12.623, 0.796, 17.861], [-0.409, 2.949, 17.865], [-8.798, 2.214, 17.87], [-11.09, 2.589, 17.87], [-10.342, 0.412, 17.877], [-5.761, 5.786, 17.872], [-1.945, 1.147, 17.87], [-6.516, 1.849, 17.872], [-7.292, 3.991, 17.878], [-1.176, 5.097, 17.881], [-3.476, 5.433, 17.879], [-2.702, 3.29, 17.881], [-4.989, 3.65, 17.89], [-8.03, 0.034, 17.918], [-11.877, 4.736, 17.93], [-9.556, 4.367, 17.944], [-3.952, 2.799, 19.66], [-3.186, 0.644, 19.654], [-2.426, 4.602, 19.672], [-6.24, 3.151, 19.663], [-5.475, 0.994, 19.651], [-4.711, 4.955, 19.686], [-8.528, 3.522, 19.678], [-7.761, 1.358, 19.666], [-6.998, 5.311, 19.676], [-10.826, 3.886, 19.683], [-10.056, 1.727, 19.663], [-9.291, 5.681, 19.695], [-0.144, 4.248, 19.689], [-12.346, 2.092, 19.653], [-11.582, 6.05, 19.675], [-1.665, 2.445, 19.662], [-0.901, 0.291, 19.658], [-4.228, 1.484, 21.44], [-3.462, 5.448, 21.454], [-2.703, 3.29, 21.449], [-6.514, 1.842, 21.449], [-5.751, 5.802, 21.452], [-4.991, 3.642, 21.448], [-8.806, 2.204, 21.445], [-8.039, 0.045, 21.459], [-7.275, 4.002, 21.451], [-11.097, 2.569, 21.45], [-10.332, 0.41, 21.454], [-9.568, 4.365, 21.46], [-0.415, 2.93, 21.444], [-12.623, 0.773, 21.45], [-11.857, 4.731, 21.461], [-1.94, 1.132, 21.45], [-1.177, 5.093, 21.453], [-3.949, 2.795, 23.221], [-3.184, 0.644, 23.234], [-2.422, 4.599, 23.237], [-6.24, 3.149, 23.231], [-5.476, 0.996, 23.233], [-4.709, 4.955, 23.229], [-8.531, 3.515, 23.222], [-7.766, 1.358, 23.235], [-7.001, 5.313, 23.239], [-10.821, 3.878, 23.233], [-10.057, 1.72, 23.231], [-9.293, 5.678, 23.238], [-0.137, 4.24, 23.228], [-12.347, 2.082, 23.234], [-11.582, 6.042, 23.241], [-1.662, 2.439, 23.233], [-0.898, 0.286, 23.243], [-4.23, 1.482, 25.015], [-3.456, 5.447, 25.017], [-2.696, 3.286, 25.01], [-6.52, 1.834, 25.025], [-5.758, 5.794, 25.021], [-4.988, 3.636, 24.985], [-8.806, 2.199, 25.007], [-8.04, 0.041, 25.024], [-7.277, 3.999, 25.003], [-11.1, 2.564, 25.012], [-10.337, 0.406, 25.026], [-9.567, 4.357, 24.993], [-0.41, 2.926, 25.004], [-12.622, 0.773, 25.041], [-11.857, 4.733, 25.015], [-1.936, 1.129, 25.032], [-1.173, 5.088, 25.018]]}, "structure_relaxed_in_r2scan": {"lattice_angstrom": [[0.0, 6.115, 0.0], [-12.971, 0.0, 0.0], [-4.618, -1.101, 42.526]], "species": ["Be", "Be", "Be", "Be", "Be", "Be", "Be", "Be", "Be", "Be", "Be", "Be", "Be", "Be", "Be", "Be", "Be", "Be", "Be", "Be", "Be", "Be", "Be", "Be", "Be", "Be", "Be", "Be", "Be", "Be", "Be", "Be", "Be", "Be", "Zn", "Zn", "Be", "Te", "Te", "Te", "Te", "Te", "Te", "Zn", "Zn", "Zn", "Zn", "Te", "Zn", "Zn", "Te", "Te", "Te", "Te", "Te", "Zn", "Zn", "Zn", "Te", "Te", "Te", "Zn", "Zn", "Zn", "Te", "Te", "Te", "Zn", "Zn", "Zn", "Te", "Te", "Te", "Zn", "Zn", "Zn", "Te", "Te", "Te", "Zn", "Zn", "Zn", "Te", "Te", "Te", "Zn", "Zn", "Zn", "Zn", "Te", "Zn", "Zn", "Te", "Te", "Te", "Zn", "Zn", "Te", "Te", "Zn", "Zn", "Zn", "Te", "Zn", "Te", "Te", "Te", "Te", "Te", "Zn", "Zn", "Be", "Be", "Be", "Be", "Be", "Be", "Be", "Be", "Be", "Be", "Be", "Be", "Be", "Be", "Be", "Be", "Be", "Be", "Be", "Be", "Be", "Be", "Be", "Be", "Be", "Be", "Be", "Be", "Be", "Be", "Be", "Be", "Be", "Be", "Be", "Be", "Be", "Be", "Be", "Be", "Be", "Be", "Be", "Be", "Be", "Be", "Be", "Be", "Be", "Be", "Be", "Be", "Be", "Be", "Be", "Be", "Be", "Be", "Be", "Be", "Be", "Be", "Be", "Be", "Be", "Be", "Be", "Be", "Be", "Be", "Be", "Be", "Be", "Be", "Be", "Be", "Be", "Be", "Be", "Be", "Be", "Be", "Be", "Be", "Be", "Be", "Be", "Be", "Be", "Be", "Be", "Be", "Be", "Be", "Be", "Be", "Be", "Be", "Be", "Be", "Be", "Be"], "cartesian_positions_angstrom": [[-0.1, 6.038, -15.808], [-8.484, 5.336, -15.784], [-3.909, 4.606, -15.8], [-12.305, 3.926, -15.797], [-6.2, 4.984, -15.798], [-4.671, 0.648, -15.798], [-1.604, 4.25, -15.77], [-5.439, 2.838, -15.761], [-10.004, 3.58, -15.736], [-10.783, 5.696, -15.74], [-11.538, 1.758, -15.732], [-0.862, 2.088, -15.736], [-3.154, 2.448, -15.725], [-7.711, 3.23, -15.713], [-2.392, 0.279, -15.735], [-6.949, 1.041, -15.719], [-9.23, 1.385, -15.686], [-4.948, 5.426, -14.077], [-12.589, 2.672, -14.057], [-4.2, 3.347, -14.002], [-2.7, 5.054, -13.998], [-9.562, 0.032, -13.985], [-11.103, 4.394, -13.981], [-0.394, 4.731, -13.981], [-7.282, 5.76, -13.977], [-11.856, 0.428, -13.975], [-1.126, 0.755, -13.979], [-6.426, 3.732, -13.971], [-3.449, 1.121, -13.97], [-5.62, 1.55, -13.933], [-8.786, 4.106, -13.883], [-7.968, 1.962, -13.905], [-10.287, 2.303, -13.889], [-1.887, 2.959, -13.857], [-4.162, 5.95, -12.038], [-0.044, 5.874, -11.992], [-8.633, 5.773, -11.937], [-2.112, 1.582, -11.627], [-6.789, 1.301, -11.697], [-10.649, 1.184, -11.697], [-8.679, 4.558, -9.804], [-4.384, 4.613, -9.763], [-12.949, 4.568, -9.711], [-10.804, 3.033, -9.711], [-6.538, 3.079, -9.703], [-2.19, 3.207, -9.556], [-8.655, 6.081, -7.607], [-6.506, 1.523, -7.568], [-4.353, 6.114, -7.572], [-12.959, 6.12, -7.565], [-10.802, 1.515, -7.556], [-2.175, 1.509, -7.547], [0.0, 4.586, -5.405], [-8.647, 4.586, -5.405], [-4.324, 4.586, -5.405], [-10.809, 3.057, -5.405], [-6.486, 3.057, -5.405], [-2.162, 3.057, -5.405], [-10.809, 1.529, -3.243], [-6.486, 1.529, -3.243], [-2.162, 1.529, -3.243], [-8.647, 0.0, -3.243], [-4.324, 0.0, -3.243], [0.0, 0.0, -3.243], [-8.647, 4.586, -1.081], [-4.324, 4.586, -1.081], [0.0, 4.586, -1.081], [-6.486, 3.057, -1.081], [-2.162, 3.057, -1.081], [-10.809, 3.057, -1.081], [-6.486, 1.529, 1.081], [-2.162, 1.529, 1.081], [-10.809, 1.529, 1.081], [-4.324, 0.0, 1.081], [0.0, 0.0, 1.081], [-8.647, 0.0, 1.081], [-4.324, 4.586, 3.243], [0.0, 4.586, 3.243], [-8.647, 4.586, 3.243], [-2.162, 3.057, 3.243], [-10.809, 3.057, 3.243], [-6.486, 3.057, 3.243], [-2.162, 1.529, 5.405], [-10.809, 1.529, 5.405], [-6.486, 1.529, 5.405], [0.0, 0.0, 5.405], [-8.647, 0.0, 5.405], [-4.324, 0.0, 5.405], [-10.805, 3.077, 7.556], [-0.005, 4.587, 7.564], [-6.466, 3.043, 7.577], [-2.172, 3.051, 7.577], [-8.63, 4.584, 7.568], [-4.323, 4.583, 7.565], [-10.798, 1.51, 9.692], [-8.618, 0.03, 9.721], [-0.018, 0.022, 9.73], [-2.193, 1.499, 9.719], [-6.439, 1.513, 9.735], [-4.304, 5.998, 9.817], [-6.355, 3.255, 11.721], [-10.783, 3.12, 11.781], [-0.04, 4.467, 11.791], [-2.316, 3.09, 11.83], [-8.62, 4.605, 11.876], [-4.293, 4.737, 12.092], [-10.922, 1.358, 13.808], [-6.467, 1.628, 13.931], [-2.105, 1.289, 13.939], [-12.95, 5.616, 14.098], [-8.504, 5.965, 14.128], [-6.202, 3.209, 16.034], [-1.616, 2.525, 16.029], [-12.273, 2.151, 16.049], [-3.248, 0.588, 16.048], [-5.444, 0.95, 16.073], [-10.026, 1.765, 16.092], [-7.812, 1.352, 16.106], [-0.91, 0.273, 16.136], [-4.708, 4.918, 16.087], [-0.108, 4.292, 16.094], [-7.028, 5.269, 16.122], [-8.548, 3.57, 16.113], [-3.925, 2.877, 16.119], [-2.466, 4.588, 16.133], [-11.618, 6.003, 16.125], [-10.779, 3.949, 16.192], [-9.282, 5.619, 16.23], [-4.231, 1.52, 17.831], [-12.629, 0.804, 17.866], [-0.42, 2.97, 17.865], [-8.787, 2.232, 17.882], [-11.082, 2.6, 17.874], [-10.346, 0.43, 17.882], [-5.76, 5.781, 17.88], [-1.964, 1.15, 17.872], [-6.521, 1.849, 17.874], [-7.294, 4.006, 17.887], [-1.181, 5.098, 17.904], [-3.495, 5.434, 17.907], [-2.715, 3.298, 17.888], [-4.99, 3.663, 17.902], [-8.031, 0.047, 17.938], [-11.888, 4.757, 17.933], [-9.55, 4.383, 17.954], [-3.947, 2.799, 19.655], [-3.186, 0.635, 19.65], [-2.43, 4.602, 19.67], [-6.229, 3.152, 19.659], [-5.469, 0.988, 19.64], [-4.702, 4.936, 19.689], [-8.519, 3.526, 19.668], [-7.754, 1.356, 19.666], [-7.001, 5.312, 19.674], [-10.814, 3.889, 19.676], [-10.048, 1.728, 19.652], [-9.278, 5.67, 19.689], [-0.132, 4.249, 19.681], [-12.342, 2.09, 19.643], [-11.583, 6.045, 19.668], [-1.66, 2.445, 19.653], [-0.898, 0.287, 19.652], [-4.232, 1.501, 21.426], [-3.47, 5.457, 21.453], [-2.715, 3.306, 21.441], [-6.518, 1.853, 21.448], [-5.753, 5.814, 21.447], [-4.991, 3.654, 21.448], [-8.811, 2.221, 21.434], [-8.044, 0.06, 21.451], [-7.283, 4.019, 21.438], [-11.101, 2.582, 21.438], [-10.339, 0.424, 21.44], [-9.57, 4.382, 21.455], [-0.422, 2.949, 21.434], [-12.627, 0.786, 21.441], [-11.867, 4.744, 21.452], [-1.949, 1.148, 21.446], [-1.18, 5.105, 21.453], [-3.944, 2.795, 23.208], [-3.181, 0.643, 23.226], [-2.417, 4.598, 23.225], [-6.234, 3.15, 23.218], [-5.467, 0.997, 23.22], [-4.702, 4.948, 23.223], [-8.528, 3.518, 23.206], [-7.76, 1.356, 23.227], [-7.001, 5.314, 23.223], [-10.812, 3.878, 23.212], [-10.051, 1.718, 23.215], [-9.284, 5.672, 23.222], [-0.132, 4.242, 23.221], [-12.342, 2.085, 23.225], [-11.58, 6.04, 23.227], [-1.66, 2.443, 23.225], [-0.893, 0.283, 23.235], [-4.235, 1.501, 24.993], [-3.466, 5.458, 25.007], [-2.705, 3.307, 24.99], [-6.523, 1.853, 25.017], [-5.76, 5.809, 25.005], [-4.996, 3.653, 24.98], [-8.818, 2.222, 24.983], [-8.049, 0.055, 24.998], [-7.285, 4.015, 24.979], [-11.098, 2.58, 24.994], [-10.335, 0.424, 25.005], [-9.57, 4.37, 24.978], [-0.418, 2.956, 24.996], [-12.625, 0.793, 25.031], [-11.862, 4.745, 24.999], [-1.94, 1.153, 25.027], [-1.178, 5.105, 25.014]]}}, {"contact_face": "(0001)", "contact_strains_percent": [3.9, -4.5], "area_angstrom2": 105.8, "formula": "Be192Te48Zn48", "electron_barrier_eV": 0.72, "hole_barrier_eV": 1.24, "interface_energy_J_per_m2": 1.86, "k_mesh": [4, 2, 1], "largest_force_eV_per_angstrom": 0.057, "relaxation_settled": true, "thickest_mixed_layer_angstrom": 0.0, "contact_atoms": 192, "contact_atoms_over_3.6_angstrom_from_the_semiconductors": 144, "structure_from_the_learned_potential": {"lattice_angstrom": [[8.647, 0.0, 0.0], [0.0, 12.229, 0.0], [1.042, 1.797, 40.724]], "species": ["Be", "Be", "Be", "Be", "Be", "Be", "Be", "Be", "Be", "Be", "Be", "Be", "Be", "Be", "Be", "Be", "Be", "Be", "Be", "Be", "Be", "Be", "Be", "Be", "Be", "Be", "Be", "Be", "Be", "Be", "Be", "Be", "Be", "Be", "Be", "Be", "Be", "Be", "Be", "Be", "Be", "Be", "Be", "Be", "Be", "Be", "Be", "Be", "Zn", "Zn", "Zn", "Zn", "Te", "Te", "Te", "Te", "Te", "Te", "Te", "Te", "Zn", "Zn", "Zn", "Zn", "Zn", "Zn", "Zn", "Zn", "Te", "Te", "Te", "Te", "Te", "Te", "Te", "Te", "Zn", "Zn", "Zn", "Zn", "Te", "Te", "Te", "Te", "Zn", "Zn", "Zn", "Zn", "Te", "Te", "Te", "Te", "Zn", "Zn", "Zn", "Zn", "Te", "Te", "Te", "Te", "Zn", "Zn", "Zn", "Zn", "Te", "Te", "Te", "Te", "Zn", "Zn", "Zn", "Zn", "Te", "Te", "Te", "Te", "Zn", "Zn", "Zn", "Zn", "Te", "Te", "Te", "Te", "Zn", "Zn", "Zn", "Zn", "Zn", "Zn", "Zn", "Zn", "Te", "Te", "Te", "Te", "Te", "Te", "Te", "Te", "Zn", "Zn", "Zn", "Zn", "Be", "Be", "Be", "Be", "Be", "Be", "Be", "Be", "Be", "Be", "Be", "Be", "Be", "Be", "Be", "Be", "Be", "Be", "Be", "Be", "Be", "Be", "Be", "Be", "Be", "Be", "Be", "Be", "Be", "Be", "Be", "Be", "Be", "Be", "Be", "Be", "Be", "Be", "Be", "Be", "Be", "Be", "Be", "Be", "Be", "Be", "Be", "Be", "Be", "Be", "Be", "Be", "Be", "Be", "Be", "Be", "Be", "Be", "Be", "Be", "Be", "Be", "Be", "Be", "Be", "Be", "Be", "Be", "Be", "Be", "Be", "Be", "Be", "Be", "Be", "Be", "Be", "Be", "Be", "Be", "Be", "Be", "Be", "Be", "Be", "Be", "Be", "Be", "Be", "Be", "Be", "Be", "Be", "Be", "Be", "Be", "Be", "Be", "Be", "Be", "Be", "Be", "Be", "Be", "Be", "Be", "Be", "Be", "Be", "Be", "Be", "Be", "Be", "Be", "Be", "Be", "Be", "Be", "Be", "Be", "Be", "Be", "Be", "Be", "Be", "Be", "Be", "Be", "Be", "Be", "Be", "Be", "Be", "Be", "Be", "Be", "Be", "Be", "Be", "Be", "Be", "Be", "Be", "Be"], "cartesian_positions_angstrom": [[3.827, 5.85, -15.959], [8.151, 5.85, -15.959], [0.556, 11.966, -15.956], [4.88, 11.966, -15.956], [0.58, 3.858, -15.941], [8.13, 9.973, -15.94], [4.903, 3.858, -15.941], [3.807, 9.973, -15.94], [3.809, 1.8, -15.897], [8.132, 1.8, -15.897], [0.576, 7.913, -15.894], [5.966, 9.945, -15.896], [1.642, 9.945, -15.896], [4.9, 7.913, -15.894], [7.066, 3.831, -15.896], [1.667, 5.861, -15.895], [5.991, 5.861, -15.895], [2.716, 11.975, -15.896], [7.04, 11.975, -15.896], [2.743, 3.831, -15.896], [7.064, 7.91, -15.861], [2.74, 7.91, -15.861], [1.644, 1.796, -15.858], [5.968, 1.796, -15.858], [3.799, 0.466, -14.177], [8.123, 0.466, -14.177], [8.161, 8.701, -14.16], [3.837, 8.701, -14.16], [0.583, 6.58, -14.168], [4.906, 6.58, -14.168], [4.872, 2.587, -14.156], [0.548, 2.587, -14.156], [5.972, 4.551, -14.108], [1.648, 4.551, -14.108], [7.064, 10.663, -14.104], [2.74, 10.663, -14.104], [4.881, 10.68, -14.09], [0.558, 10.68, -14.09], [8.154, 4.566, -14.087], [3.83, 4.566, -14.087], [2.776, 6.561, -14.075], [7.099, 6.562, -14.074], [1.606, 0.444, -14.067], [5.93, 0.444, -14.066], [7.044, 2.539, -13.958], [5.992, 8.651, -13.957], [2.721, 2.539, -13.958], [1.668, 8.651, -13.957], [4.604, 12.018, -12.032], [0.281, 12.019, -12.032], [8.388, 5.912, -12.026], [4.063, 5.913, -12.026], [2.436, 1.462, -11.706], [6.759, 1.462, -11.707], [6.235, 7.575, -11.704], [1.912, 7.576, -11.703], [4.395, 10.698, -9.762], [4.26, 4.584, -9.761], [8.584, 4.583, -9.761], [0.071, 10.698, -9.762], [6.426, 3.103, -9.628], [2.103, 3.103, -9.627], [6.553, 9.217, -9.625], [2.229, 9.217, -9.624], [4.318, 12.218, -7.566], [0.011, 6.103, -7.566], [-0.006, 12.219, -7.566], [4.335, 6.103, -7.566], [6.472, 1.51, -7.553], [2.149, 1.51, -7.553], [6.503, 7.624, -7.552], [2.179, 7.624, -7.551], [0.0, 10.701, -5.405], [0.0, 4.586, -5.405], [4.324, 10.701, -5.405], [4.324, 4.586, -5.405], [2.162, 3.057, -5.405], [2.162, 9.172, -5.405], [6.486, 3.057, -5.405], [6.486, 9.172, -5.405], [2.162, 1.529, -3.243], [2.162, 7.643, -3.243], [6.486, 1.529, -3.243], [6.486, 7.643, -3.243], [4.324, 6.115, -3.243], [4.324, 0.0, -3.243], [0.0, 6.115, -3.243], [0.0, 0.0, -3.243], [4.324, 4.586, -1.081], [4.324, 10.701, -1.081], [0.0, 4.586, -1.081], [0.0, 10.701, -1.081], [6.486, 9.172, -1.081], [6.486, 3.057, -1.081], [2.162, 9.172, -1.081], [2.162, 3.057, -1.081], [6.486, 7.643, 1.081], [6.486, 1.529, 1.081], [2.162, 7.643, 1.081], [2.162, 1.529, 1.081], [0.0, 0.0, 1.081], [0.0, 6.115, 1.081], [4.324, 0.0, 1.081], [4.324, 6.115, 1.081], [0.0, 10.701, 3.243], [0.0, 4.586, 3.243], [4.324, 10.701, 3.243], [4.324, 4.586, 3.243], [2.162, 3.057, 3.243], [2.162, 9.172, 3.243], [6.486, 3.057, 3.243], [6.486, 9.172, 3.243], [2.162, 1.529, 5.405], [2.162, 7.643, 5.405], [6.486, 1.529, 5.405], [6.486, 7.643, 5.405], [4.324, 6.115, 5.405], [4.324, 0.0, 5.405], [0.0, 6.115, 5.405], [0.0, 0.0, 5.405], [8.63, 10.681, 7.559], [4.338, 4.564, 7.557], [0.014, 4.564, 7.557], [4.306, 10.681, 7.559], [6.476, 9.164, 7.556], [2.153, 9.164, 7.556], [6.493, 3.046, 7.558], [2.169, 3.047, 7.558], [0.085, 6.152, 9.632], [8.57, 0.04, 9.635], [4.409, 6.152, 9.632], [4.246, 0.039, 9.635], [2.248, 7.634, 9.741], [6.572, 7.633, 9.741], [2.08, 1.52, 9.745], [6.403, 1.519, 9.745], [8.316, 4.531, 11.736], [0.32, 10.639, 11.737], [4.644, 10.638, 11.738], [3.992, 4.53, 11.736], [1.863, 2.823, 12.013], [6.188, 2.823, 12.013], [2.451, 8.927, 12.014], [6.776, 8.928, 12.014], [4.844, 11.827, 13.968], [8.12, 5.713, 13.97], [0.52, 11.827, 13.968], [3.796, 5.713, 13.97], [3.722, 9.706, 13.998], [8.046, 9.706, 13.998], [4.914, 3.591, 14.001], [0.59, 3.591, 14.001], [1.63, 1.582, 14.066], [5.954, 1.581, 14.066], [2.687, 7.696, 14.07], [7.011, 7.696, 14.07], [4.866, 7.692, 14.098], [0.542, 7.692, 14.098], [8.099, 1.575, 14.1], [3.775, 1.575, 14.1], [1.608, 9.685, 14.128], [2.705, 3.566, 14.127], [7.029, 3.566, 14.128], [5.932, 9.685, 14.127], [2.679, 11.815, 14.126], [7.003, 11.815, 14.126], [1.636, 5.701, 14.126], [5.96, 5.701, 14.126], [0.52, 10.465, 15.845], [4.844, 10.465, 15.845], [8.115, 4.35, 15.846], [3.791, 4.35, 15.846], [2.686, 10.456, 15.864], [1.626, 4.341, 15.864], [7.009, 10.456, 15.864], [5.95, 4.341, 15.864], [0.54, 2.301, 15.882], [4.863, 2.301, 15.882], [0.548, 6.377, 15.88], [3.764, 0.261, 15.881], [4.871, 6.377, 15.88], [8.087, 0.261, 15.881], [3.772, 8.415, 15.886], [8.096, 8.415, 15.886], [2.709, 6.383, 15.89], [7.033, 6.383, 15.89], [5.926, 0.268, 15.89], [1.602, 0.268, 15.89], [1.62, 8.392, 15.91], [5.944, 8.392, 15.91], [7.015, 2.276, 15.911], [2.691, 2.276, 15.911], [2.691, 11.745, 17.676], [3.776, 1.556, 17.682], [2.694, 7.671, 17.691], [3.772, 9.71, 17.655], [4.852, 11.748, 17.657], [5.94, 1.556, 17.69], [2.702, 3.596, 17.672], [3.783, 5.634, 17.658], [4.859, 7.67, 17.681], [5.933, 9.711, 17.671], [7.015, 11.745, 17.676], [8.1, 1.556, 17.682], [4.863, 3.595, 17.654], [5.943, 5.63, 17.674], [7.018, 7.671, 17.691], [8.096, 9.71, 17.655], [0.528, 11.748, 17.657], [1.617, 1.556, 17.69], [7.025, 3.596, 17.672], [8.107, 5.634, 17.658], [0.535, 7.67, 17.681], [1.61, 9.711, 17.672], [0.539, 3.595, 17.655], [1.62, 5.63, 17.674], [3.774, 0.26, 19.456], [4.856, 2.299, 19.457], [3.779, 8.415, 19.458], [4.856, 10.451, 19.448], [5.936, 0.258, 19.451], [7.018, 2.298, 19.465], [3.779, 4.336, 19.45], [4.86, 6.374, 19.452], [5.941, 8.412, 19.463], [7.019, 10.448, 19.454], [8.098, 0.26, 19.456], [0.532, 2.299, 19.457], [5.94, 4.333, 19.452], [7.023, 6.374, 19.454], [8.102, 8.415, 19.459], [0.533, 10.451, 19.448], [1.612, 0.258, 19.451], [2.694, 2.298, 19.465], [8.102, 4.336, 19.45], [0.537, 6.374, 19.452], [1.617, 8.412, 19.463], [2.696, 10.448, 19.454], [1.616, 4.333, 19.452], [2.7, 6.374, 19.454], [2.693, 11.743, 21.239], [3.773, 1.556, 21.243], [2.698, 7.67, 21.244], [3.777, 9.708, 21.242], [4.855, 11.746, 21.228], [5.935, 1.555, 21.236], [2.695, 3.594, 21.245], [3.779, 5.628, 21.237], [4.861, 7.67, 21.234], [5.939, 9.71, 21.24], [7.016, 11.743, 21.239], [8.097, 1.556, 21.243], [4.856, 3.595, 21.237], [5.941, 5.631, 21.228], [7.022, 7.67, 21.244], [8.1, 9.708, 21.242], [0.531, 11.746, 21.228], [1.611, 1.555, 21.236], [7.019, 3.594, 21.245], [8.103, 5.628, 21.237], [0.537, 7.67, 21.234], [1.616, 9.71, 21.24], [0.532, 3.595, 21.237], [1.617, 5.631, 21.228], [3.774, 0.26, 23.015], [4.849, 2.299, 23.016], [3.782, 8.412, 23.033], [4.86, 10.449, 23.021], [5.934, 0.255, 23.003], [7.012, 2.298, 23.036], [3.77, 4.334, 23.04], [4.861, 6.37, 23.002], [5.945, 8.413, 23.017], [7.025, 10.448, 23.041], [8.098, 0.26, 23.015], [0.526, 2.299, 23.016], [5.934, 4.334, 23.021], [7.021, 6.374, 23.015], [8.106, 8.412, 23.033], [0.537, 10.449, 23.021], [1.61, 0.255, 23.003], [2.688, 2.298, 23.036], [8.094, 4.334, 23.04], [0.537, 6.37, 23.002], [1.621, 8.413, 23.017], [2.701, 10.448, 23.041], [1.61, 4.334, 23.021], [2.697, 6.374, 23.015]]}, "structure_relaxed_in_r2scan": {"lattice_angstrom": [[8.647, 0.0, 0.0], [0.0, 12.229, 0.0], [1.05, 1.804, 40.726]], "species": ["Be", "Be", "Be", "Be", "Be", "Be", "Be", "Be", "Be", "Be", "Be", "Be", "Be", "Be", "Be", "Be", "Be", "Be", "Be", "Be", "Be", "Be", "Be", "Be", "Be", "Be", "Be", "Be", "Be", "Be", "Be", "Be", "Be", "Be", "Be", "Be", "Be", "Be", "Be", "Be", "Be", "Be", "Be", "Be", "Be", "Be", "Be", "Be", "Zn", "Zn", "Zn", "Zn", "Te", "Te", "Te", "Te", "Te", "Te", "Te", "Te", "Zn", "Zn", "Zn", "Zn", "Zn", "Zn", "Zn", "Zn", "Te", "Te", "Te", "Te", "Te", "Te", "Te", "Te", "Zn", "Zn", "Zn", "Zn", "Te", "Te", "Te", "Te", "Zn", "Zn", "Zn", "Zn", "Te", "Te", "Te", "Te", "Zn", "Zn", "Zn", "Zn", "Te", "Te", "Te", "Te", "Zn", "Zn", "Zn", "Zn", "Te", "Te", "Te", "Te", "Zn", "Zn", "Zn", "Zn", "Te", "Te", "Te", "Te", "Zn", "Zn", "Zn", "Zn", "Te", "Te", "Te", "Te", "Zn", "Zn", "Zn", "Zn", "Zn", "Zn", "Zn", "Zn", "Te", "Te", "Te", "Te", "Te", "Te", "Te", "Te", "Zn", "Zn", "Zn", "Zn", "Be", "Be", "Be", "Be", "Be", "Be", "Be", "Be", "Be", "Be", "Be", "Be", "Be", "Be", "Be", "Be", "Be", "Be", "Be", "Be", "Be", "Be", "Be", "Be", "Be", "Be", "Be", "Be", "Be", "Be", "Be", "Be", "Be", "Be", "Be", "Be", "Be", "Be", "Be", "Be", "Be", "Be", "Be", "Be", "Be", "Be", "Be", "Be", "Be", "Be", "Be", "Be", "Be", "Be", "Be", "Be", "Be", "Be", "Be", "Be", "Be", "Be", "Be", "Be", "Be", "Be", "Be", "Be", "Be", "Be", "Be", "Be", "Be", "Be", "Be", "Be", "Be", "Be", "Be", "Be", "Be", "Be", "Be", "Be", "Be", "Be", "Be", "Be", "Be", "Be", "Be", "Be", "Be", "Be", "Be", "Be", "Be", "Be", "Be", "Be", "Be", "Be", "Be", "Be", "Be", "Be", "Be", "Be", "Be", "Be", "Be", "Be", "Be", "Be", "Be", "Be", "Be", "Be", "Be", "Be", "Be", "Be", "Be", "Be", "Be", "Be", "Be", "Be", "Be", "Be", "Be", "Be", "Be", "Be", "Be", "Be", "Be", "Be", "Be", "Be", "Be", "Be", "Be", "Be"], "cartesian_positions_angstrom": [[3.818, 5.863, -15.946], [8.142, 5.863, -15.946], [0.556, 11.981, -15.951], [4.88, 11.981, -15.951], [0.574, 3.863, -15.935], [8.12, 9.978, -15.945], [4.897, 3.863, -15.935], [3.797, 9.978, -15.945], [3.807, 1.804, -15.894], [8.131, 1.804, -15.894], [0.563, 7.918, -15.887], [5.964, 9.952, -15.874], [1.641, 9.952, -15.873], [4.886, 7.918, -15.887], [7.055, 3.841, -15.882], [1.655, 5.865, -15.88], [5.978, 5.865, -15.88], [2.714, 11.983, -15.882], [7.038, 11.983, -15.882], [2.731, 3.841, -15.882], [7.054, 7.911, -15.852], [2.731, 7.911, -15.852], [1.638, 1.794, -15.855], [5.962, 1.794, -15.855], [3.801, 0.503, -14.154], [8.124, 0.503, -14.154], [8.145, 8.741, -14.183], [3.821, 8.741, -14.183], [0.57, 6.608, -14.157], [4.893, 6.608, -14.157], [4.865, 2.612, -14.179], [0.541, 2.612, -14.179], [5.971, 4.562, -14.093], [1.647, 4.563, -14.093], [7.048, 10.678, -14.09], [2.724, 10.678, -14.089], [4.872, 10.703, -14.077], [0.548, 10.703, -14.077], [8.141, 4.578, -14.072], [3.818, 4.578, -14.072], [2.757, 6.591, -14.044], [7.08, 6.591, -14.044], [1.608, 0.475, -14.068], [5.931, 0.475, -14.068], [7.043, 2.57, -13.949], [5.973, 8.687, -13.948], [2.719, 2.57, -13.948], [1.649, 8.687, -13.948], [4.694, 12.008, -12.054], [0.371, 12.008, -12.054], [8.333, 5.872, -12.058], [4.008, 5.872, -12.057], [2.522, 1.418, -11.674], [6.845, 1.417, -11.674], [6.161, 7.528, -11.69], [1.837, 7.529, -11.69], [4.416, 10.681, -9.763], [4.263, 4.566, -9.759], [8.587, 4.566, -9.759], [0.093, 10.681, -9.763], [6.43, 3.09, -9.646], [2.107, 3.09, -9.646], [6.576, 9.206, -9.652], [2.252, 9.206, -9.652], [4.322, 12.214, -7.592], [0.014, 6.102, -7.591], [-0.002, 12.214, -7.592], [4.338, 6.102, -7.591], [6.476, 1.505, -7.54], [2.152, 1.504, -7.54], [6.507, 7.622, -7.544], [2.183, 7.622, -7.543], [0.0, 10.701, -5.405], [0.0, 4.586, -5.405], [4.324, 10.701, -5.405], [4.324, 4.586, -5.405], [2.162, 3.057, -5.405], [2.162, 9.172, -5.405], [6.486, 3.057, -5.405], [6.486, 9.172, -5.405], [2.162, 1.529, -3.243], [2.162, 7.643, -3.243], [6.486, 1.529, -3.243], [6.486, 7.643, -3.243], [4.324, 6.115, -3.243], [4.324, 0.0, -3.243], [0.0, 6.115, -3.243], [0.0, 0.0, -3.243], [4.324, 4.586, -1.081], [4.324, 10.701, -1.081], [0.0, 4.586, -1.081], [0.0, 10.701, -1.081], [6.486, 9.172, -1.081], [6.486, 3.057, -1.081], [2.162, 9.172, -1.081], [2.162, 3.057, -1.081], [6.486, 7.643, 1.081], [6.486, 1.529, 1.081], [2.162, 7.643, 1.081], [2.162, 1.529, 1.081], [0.0, 0.0, 1.081], [0.0, 6.115, 1.081], [4.324, 0.0, 1.081], [4.324, 6.115, 1.081], [0.0, 10.701, 3.243], [0.0, 4.586, 3.243], [4.324, 10.701, 3.243], [4.324, 4.586, 3.243], [2.162, 3.057, 3.243], [2.162, 9.172, 3.243], [6.486, 3.057, 3.243], [6.486, 9.172, 3.243], [2.162, 1.529, 5.405], [2.162, 7.643, 5.405], [6.486, 1.529, 5.405], [6.486, 7.643, 5.405], [4.324, 6.115, 5.405], [4.324, 0.0, 5.405], [0.0, 6.115, 5.405], [0.0, 0.0, 5.405], [8.634, 10.678, 7.543], [4.343, 4.567, 7.547], [0.019, 4.567, 7.547], [4.31, 10.678, 7.543], [6.48, 9.157, 7.587], [2.156, 9.157, 7.587], [6.496, 3.049, 7.583], [2.173, 3.049, 7.583], [0.098, 6.15, 9.655], [8.571, 0.04, 9.642], [4.422, 6.15, 9.656], [4.247, 0.039, 9.642], [2.26, 7.625, 9.756], [6.584, 7.625, 9.756], [2.081, 1.515, 9.749], [6.405, 1.515, 9.749], [8.278, 4.485, 11.695], [0.368, 10.604, 11.672], [4.692, 10.604, 11.672], [3.954, 4.484, 11.695], [1.806, 2.804, 12.044], [6.13, 2.804, 12.044], [2.541, 8.95, 12.036], [6.865, 8.95, 12.035], [4.842, 11.809, 13.923], [8.115, 5.7, 13.935], [0.518, 11.809, 13.923], [3.791, 5.7, 13.935], [3.727, 9.681, 14.043], [8.051, 9.681, 14.043], [4.906, 3.571, 14.012], [0.582, 3.571, 14.012], [1.616, 1.558, 14.058], [5.94, 1.558, 14.058], [2.69, 7.684, 14.053], [7.014, 7.684, 14.053], [4.85, 7.654, 14.097], [0.526, 7.654, 14.097], [8.107, 1.537, 14.088], [3.783, 1.537, 14.088], [1.612, 9.682, 14.111], [2.7, 3.555, 14.13], [7.024, 3.555, 14.13], [5.936, 9.682, 14.111], [2.676, 11.784, 14.137], [7.0, 11.784, 14.137], [1.628, 5.685, 14.13], [5.952, 5.685, 14.13], [0.523, 10.468, 15.826], [4.847, 10.468, 15.826], [8.11, 4.355, 15.832], [3.786, 4.355, 15.832], [2.686, 10.458, 15.88], [1.625, 4.344, 15.868], [7.009, 10.458, 15.88], [5.949, 4.344, 15.868], [0.531, 2.301, 15.88], [4.855, 2.301, 15.88], [0.551, 6.385, 15.881], [3.757, 0.265, 15.874], [4.875, 6.385, 15.881], [8.081, 0.265, 15.874], [3.777, 8.414, 15.893], [8.1, 8.414, 15.893], [2.701, 6.395, 15.873], [7.024, 6.395, 15.873], [5.928, 0.276, 15.874], [1.604, 0.276, 15.874], [1.618, 8.406, 15.894], [5.942, 8.406, 15.894], [7.013, 2.289, 15.897], [2.69, 2.289, 15.897], [2.69, 11.748, 17.681], [3.777, 1.559, 17.679], [2.695, 7.678, 17.678], [3.768, 9.711, 17.656], [4.853, 11.757, 17.632], [5.94, 1.561, 17.672], [2.698, 3.596, 17.671], [3.779, 5.642, 17.64], [4.859, 7.673, 17.68], [5.935, 9.712, 17.666], [7.014, 11.748, 17.681], [8.101, 1.559, 17.678], [4.867, 3.594, 17.641], [5.943, 5.637, 17.673], [7.018, 7.678, 17.678], [8.092, 9.711, 17.656], [0.529, 11.757, 17.632], [1.616, 1.561, 17.672], [7.022, 3.596, 17.671], [8.103, 5.642, 17.64], [0.535, 7.673, 17.68], [1.612, 9.712, 17.666], [0.544, 3.594, 17.641], [1.619, 5.637, 17.673], [3.772, 0.268, 19.453], [4.856, 2.308, 19.455], [3.779, 8.42, 19.468], [4.855, 10.459, 19.439], [5.934, 0.268, 19.453], [7.016, 2.302, 19.462], [3.777, 4.343, 19.45], [4.862, 6.384, 19.455], [5.94, 8.418, 19.457], [7.014, 10.455, 19.462], [8.095, 0.268, 19.453], [0.532, 2.308, 19.455], [5.941, 4.34, 19.446], [7.018, 6.384, 19.454], [8.103, 8.42, 19.468], [0.531, 10.459, 19.439], [1.61, 0.268, 19.453], [2.692, 2.302, 19.462], [8.101, 4.343, 19.45], [0.538, 6.384, 19.455], [1.617, 8.418, 19.457], [2.69, 10.455, 19.462], [1.617, 4.34, 19.446], [2.694, 6.384, 19.454], [2.694, 11.748, 21.252], [3.774, 1.565, 21.252], [2.697, 7.679, 21.253], [3.775, 9.716, 21.255], [4.854, 11.755, 21.219], [5.937, 1.564, 21.235], [2.693, 3.6, 21.256], [3.778, 5.638, 21.239], [4.862, 7.677, 21.239], [5.935, 9.715, 21.248], [7.017, 11.748, 21.252], [8.098, 1.565, 21.252], [4.86, 3.601, 21.239], [5.941, 5.639, 21.233], [7.021, 7.679, 21.253], [8.098, 9.716, 21.255], [0.531, 11.755, 21.219], [1.613, 1.564, 21.235], [7.017, 3.6, 21.256], [8.101, 5.638, 21.238], [0.539, 7.677, 21.239], [1.611, 9.715, 21.248], [0.537, 3.601, 21.239], [1.617, 5.639, 21.233], [3.775, 0.27, 23.024], [4.853, 2.317, 23.027], [3.781, 8.424, 23.056], [4.858, 10.467, 23.019], [5.934, 0.268, 23.018], [7.012, 2.308, 23.047], [3.772, 4.35, 23.06], [4.859, 6.381, 23.022], [5.941, 8.427, 23.028], [7.018, 10.461, 23.067], [8.098, 0.27, 23.024], [0.53, 2.317, 23.027], [5.933, 4.35, 23.021], [7.017, 6.385, 23.023], [8.105, 8.424, 23.056], [0.534, 10.467, 23.019], [1.61, 0.267, 23.018], [2.689, 2.308, 23.047], [8.096, 4.35, 23.06], [0.535, 6.381, 23.022], [1.618, 8.427, 23.028], [2.695, 10.461, 23.067], [1.609, 4.35, 23.021], [2.694, 6.385, 23.023]]}}], "notes_on_the_results": {"notes": ["the search could add or remove atoms at the chemical potentials given, as if from a reservoir, and the interface energy includes what that gained; had the two crystals been their only source, with pure elements left over, the same cells would give 1.87 J/m², or less if those elements reacted in turn", "the calculated gap is 0.2 to 0.4 eV narrower than the measured one"]}, "run_times": ["structure search with the learned potential PET-MAD, 4 runs (212 to 288 atoms): 1,584 to 2,095 s each on 16 vCPUs (AMD EPYC).", "r²SCAN relaxation in our DFT code (213 atoms): 140 s on 16 vCPUs (AMD EPYC).", "r²SCAN single point in our DFT code (213 atoms): 1,648 s on 16 vCPUs (Intel Xeon).", "r²SCAN relaxation in our DFT code (288 atoms): 120 s on 60 vCPUs (AMD EPYC).", "r²SCAN single point in our DFT code (288 atoms): 137 s on 60 vCPUs (AMD EPYC)."]}